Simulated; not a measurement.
{"formula": "PdCuZn2", "space_group": "Pmmn", "property": "electric field gradients and quadrupole couplings", "method": {"name": "r²SCAN", "program": "our DFT code", "known_error": "In our tests on 74 crystals, 83 quadrupole couplings of various elements lay typically 10% from the measured ones, and within 25% four times in five, though small ones can be far off."}, "notes": ["The gradients are for atoms at rest. Vzz is the tensor's principal value of largest size. A coupling is the size of eQVzz/h, for the isotope's tabulated quadrupole moment Q (Stone, IAEA, INDC(NDS)-0833, 2021).", "The gradient at Pd is what is left of large parts that cancel. In our repeats of gradients over 0.3 × 10²¹ V/m² that passed our other checks, our DFT code's and VASP's sizes differed by over a quarter at 3 of 36 sites of Pd and 12 of 55 of Pt."], "caution": "Some of these results are doubtful; see the notes after them.", "values": {"sites": {"Pd": {"Vzz_1e21_V_per_m2": 0.91, "asymmetry": 0.86, "isotope": "105Pd", "quadrupole_coupling_size_MHz": 14.5, "highest_NQR_line_MHz": 3.92}, "Cu": {"Vzz_1e21_V_per_m2": -1.56, "asymmetry": 0.87, "Vzz_axis": "along b (towards a neighbouring Pd)", "isotope": "63Cu", "quadrupole_coupling_size_MHz": 8.28, "highest_NQR_line_MHz": 4.63}, "Zn": {"Vzz_1e21_V_per_m2": 1.11, "asymmetry": 0.13, "isotope": "67Zn", "quadrupole_coupling_size_MHz": 3.28, "highest_NQR_line_MHz": 0.982}}}, "structure": {"origin_choice": 2, "cell": {"a": 4.32, "b": 5.464, "c": 4.5}, "sites": [["Pd", "2a", 0.25, 0.25, 0.1853], ["Cu", "2b", 0.25, 0.75, 0.1904], ["Zn", "4e", 0.25, 0.4994, 0.689]], "relaxed_in": "r²SCAN", "starting_structure": "a calculated one from the Alexandria database"}, "ground_state": {"method": "r²SCAN", "program": "our DFT code", "energy_above_hull_meV_per_atom": 21, "magnetic_order": "none"}, "notes_on_the_results": {"notes": ["By Löwdin's projections, Cu's d orbitals hold 9.82 electrons, and dxy + dx²−y² − (dxz + dyz)/2 − dz² is 0.00, with z along the axis of Vzz. These counts move charge from anions to cations, so they compare only between sites with like neighbours, and to about 0.03 electron. A positive imbalance makes Vzz more positive, but uneven p orbitals, which aren't counted, often outweigh it.", "At Pd and Zn, a coarser mesh of k-points may change the gradient by up to a quarter, or by 0.04 × 10²¹ V/m² where it is small.", "Where the asymmetry is near 1, Vzz's sign and axis say little.", "The remaining notes are on the crystal's structure and ground state.", "Another structure of this formula, one from Alexandria in space group P4/mmm, lies 6 meV per atom below the crystal."]}, "run_times": {"this_property": ["Our DFT code, r²SCAN single point with electric field gradients, 2 runs (8 atoms): 16 s (3,640 k-points) and 26 s (1,760 k-points) on 16 vCPUs.", "Our DFT code, r²SCAN single point (8 atoms, 864 k-points): 55 s on 4 vCPUs (Intel Xeon).", "Together these used 15 vCPU-minutes."]}}